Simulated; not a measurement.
{"formula": "BaIr2Al9", "space_group": "P6/mmm", "property": "dilute substitutional solute", "of": {"solute": "Si"}, "method": {"name": "r²SCAN supercell, relaxed in a fixed cell and corrected for its strain", "program": "dft", "known_error": "In pure non-magnetic metals, plain r²SCAN missed 22 measured heats of solution by 0.13 eV on average and up to 0.5, 32 changes of volume by 0.6 Å³ and up to 3.8, with transition metals' the worst, and 18 bindings with a vacancy by 0.07 eV and up to 0.2, and all three heats at saturation were 0.3 to 0.7 eV too high; no compound was checked."}, "notes": ["One atom of Si took the place of one of Al or Ir or Ba in a supercell of 72 atoms that repeats every 11.5 Å, and the atoms were relaxed in the fixed cell. Each of four unlike sites was calculated.", "Only the kinds of vacancy beside the solute were calculated, and the host's commonest may be another.", "An element's sites are numbered in the order in which the structure lists them.", "The values leave out spin–orbit coupling."], "values": {"replaces": "Al", "site": ["Al", "6m", 0.2136, 0.4272, 0.5], "heat_of_solution_from_its_element_eV": 0.18, "chemical_potential_of_the_replaced_atom_for_that_heat_from_its_element_eV": -0.39, "heat_of_solution_at_saturation_eV": 0.7, "change_of_volume_Å3_per_solute_atom": -2.4, "strongest_binding_with_a_neighbouring_vacancy_that_is_not_rare_at_that_chemical_potential_eV": 0.38, "that_vacancy_is_of": "Al"}, "structure": {"cell": {"a": 8.137, "c": 4.065}, "sites": [["Ba", "1a", 0, 0, 0], ["Ir", "2c", "1/3", "2/3", 0], ["Al", "3f", 0.5, 0, 0], ["Al", "6m", 0.2136, 0.4272, 0.5]], "relaxed_in": "r²SCAN", "starting_structure": "a calculated one from the Open Quantum Materials Database"}, "ground_state": {"method": "r²SCAN", "program": "dft", "energy_above_hull_meV_per_atom": 0, "magnetic_order": "none"}, "notes_on_the_results": {"notes": ["Its heat of solution on Al2 is 0.18 eV, counted from Si (space group Fd-3m). That is for the growth of the host that favours the solute most, with a chemical potential, counted from the element at 0 K, of −0.39 eV for Al, in equilibrium with solid BaIr₂Al₅ from Alexandria. The heat would be 0.20 eV on Al1, 2.10 eV on Ir and 2.66 eV on Ba, in the growth that favours each. So those differences needn't be site preferences. The Si prefers the site of Al2 to that of Ir by 3.07 eV where the host is grown poorest in Al, the site of Al2 to that of Ir by 1.53 eV where it is poorest in Ir, and the site of Al2 to that of Ir by 1.73 eV where it is poorest in Ba. At saturation the heat on Al2 is 0.70 eV, with chemical potentials, counted from the elements at 0 K, of −0.16 eV for Si and −0.03 eV for Al, in equilibrium with solid IrAl₃ from the Materials Project and solid BaIrAl₄Si₂ from our own calculations. That heat depends on how stable solid BaIrAl₄Si₂ really is, for which only a predicted structure was used. The higher the heat at saturation, the less dissolves.", "With the Si on Al2, relaxing moves the nearest atoms: 2 Ir by 0.06 Å inwards; 8 Al by 0.04 Å outwards on average. The Si ends 0.04 Å off the site, and as nearest neighbours has 2 Ir at 2.56 Å and 8 Al at 2.92 to 3.06 Å. By the cell's stress and the host's bulk modulus, each atom of Si would shrink the crystal by 2.4 Å³, or 12% of a mean atom's volume. This state has no moments, and no run started with one on the solute.", "On Al1 the Si would change the volume by −3.9 Å³, and has 2 Ir at 2.26 Å. On Ir it would change the volume by +0.4 Å³, and has 9 Al at 2.35 to 2.69 Å. On Ba it would change the volume by −4.6 Å³, ends 1.38 Å off the site, and has 3 Al at 2.56 to 2.69 Å.", "Its binding energy with a vacancy of Al2 at 3.01 Å is 0.38 eV, so they attract. There the Si, which is on Al2, moves 0.15 Å away from the empty site. With other neighbours it is 0.39 eV for Al1 at 2.92 Å, 0.24 eV for Al2 at 2.92 Å and 0.16 eV for Ir at 2.64 Å. Each is counted from the solute and the vacancy in cells of their own, with every cell corrected for its strain. A lone vacancy takes 1.65 eV on Ir, 1.87 eV on Al2 and 2.07 eV on Al1, in the growth for which the heat of solution is given. A kind that takes over 0.3 eV more than the cheapest is rare, and its binding doesn't count. No binding was calculated with the Si on Al1, where its heat is within 0.1 eV of the lowest.", "No site between the atoms was calculated. Each cell was relaxed again after the Si, or a lone vacancy's neighbour, had been pushed 0.3 Å off its place, so that no symmetry could hold it. That lowered the cell's energy by 0.97 eV for the lone Si on Ba, and the results above are for that form. A lower form may still have been missed. Zero-point motion and the entropy of vibrations are left out."]}, "run_times": {"this_property": ["Choice of a supercell: 2 s on 16 vCPUs (AMD EPYC).", "r²SCAN single point, 3 runs (12 atoms, 750 k-points): 23 to 49 s each on 4 vCPUs (Intel Xeon), summing to 96 s.", "r²SCAN single point, 24 runs: from 31 s (71 atoms, 3×3×3 k-mesh, spin-polarised) to 5.6 min (72 atoms, 5×5×5 k-mesh) on 16 vCPUs, summing to 61 min.", "r²SCAN relaxation in a fixed cell, 34 runs (3×3×3 k-mesh): from 13 s to 12 min (both of those: 72 atoms, 5 steps) on 16 vCPUs, summing to 67 min.", "Together these used 34 vCPU-hours.", "Its runs, timed or not, include those on the perfect crystal, but not any shared ones behind its elements' energies and its competing phases."]}}